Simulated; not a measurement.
{"formula": "Ca3LaMn4O12", "space_group": "Pm", "property": "plasma frequency and Fermi velocity", "method": {"name": "r²SCAN+U (U = 1.7 eV on Mn)", "program": "The DFT code and BoltzTraP2 26.3.1", "known_error": "In our tests on 28 metals, its plasma frequencies missed the measured ones by 13% in the median and were mostly too high, most of all in the magnets Fe and FeSn, at 1.7 and 2.6 times the measured."}, "notes": ["BoltzTraP2 interpolated the bands from 260 irreducible k-points. The sums over the Fermi surface are at 300 K, without spin–orbit coupling. The plasma frequency is Drude's, unscreened. All electrons are taken to have one mean free path λ, which isn't calculated. Correlations that make electrons heavier are left out.", "These figures depend on the U, and this method can leave a real Mott insulator metallic.", "These are the figures of the magnetic order that is given, and can change much with that order.", "The remaining notes are on the crystal's structure and ground state.", "r²SCAN+U can choose the wrong magnetic order, or give one to a crystal that really has none."], "caution": "The crystal's structure or ground state is in some doubt; see the notes after the results.", "values": {"plasma_frequency_eV": 2.38, "rms_fermi_velocity_1e5_m_per_s": 4.61, "resistivity_times_mean_free_path_1e-16_ohm_m2": 41.9, "lowest_plasma_frequency_eV": 2.28, "highest_plasma_frequency_eV": 2.54, "resistivity_times_mean_free_path_along_best_axis_1e-16_ohm_m2": 37.6, "resistivity_times_mean_free_path_along_worst_axis_1e-16_ohm_m2": 45.1, "spin_polarisation_of_current_percent": 100}, "structure": {"cell": {"a": 5.345, "b": 7.554, "c": 5.362, "beta": 90.3}, "sites": [["Ca", "1a", 0, 0, 0], ["Ca", "1a", 0.4858, 0, 0.4945], ["Ca", "1b", 0.4996, 0.5, 0.4275], ["La", "1b", 0.9891, 0.5, 0.9388], ["Mn", "2c", 0.4928, 0.2446, 0.9614], ["Mn", "2c", 0.9927, 0.2452, 0.4626], ["O", "1a", 0.5649, 0, 0.9398], ["O", "1a", 0.9202, 0, 0.4515], ["O", "1b", 0.0609, 0.5, 0.4631], ["O", "1b", 0.4392, 0.5, 0.9772], ["O", "2c", 0.205, 0.2149, 0.7488], ["O", "2c", 0.2748, 0.2128, 0.2439], ["O", "2c", 0.7095, 0.2885, 0.6785], ["O", "2c", 0.774, 0.2783, 0.1808]], "relaxed_in": "r²SCAN+U (U = 1.7 eV on Mn)", "starting_structure": "a calculated one from the Alexandria database"}, "ground_state": {"method": "r²SCAN+U", "program": "dft", "energy_above_hull_meV_per_atom": 6, "magnetic_order": "ferromagnetic"}, "notes_on_the_results": {"notes": ["The plasma frequency is 2.54 eV at 2° from [10−1], 2.32 at 2° from [101] and 2.28 along b, with a root mean square of 2.38.", "The resistivity times λ is 37.6 × 10⁻¹⁶ Ω m² along [10−1], 43.8 along [101] and 45.1 along b, with a harmonic mean of 41.9.", "The mean plasma frequency is 2.38 eV for the majority spin and 0.00 eV for the minority spin, which add in squares. In these sums the two spins have 0.11 and 0.00 states per eV and atom. With one relaxation time, the current's spin polarisation is 100%, in favour of the majority spin.", "The remaining notes are on the crystal's structure and ground state.", "The ground state's Fermi level lies about 0.7 eV above a gap of about 0.6 eV, with 1 electron between them for every 20 atoms.", "The crystal comes out as a metal with its U, which suits insulators: a U favours moments, and an order of charges or orbitals that would open a gap can be missed."]}, "run_times": {"this_property": ["r²SCAN+U single point with band energies, 3 runs (20 atoms, 400 k-points, spin-polarised): from 79 s (bands at 108 k-points) to 2.5 min (bands at 320 k-points) on 16 vCPUs (AMD EPYC), summing to 6.1 min.", "BoltzTraP2, band interpolation and Boltzmann transport, 2 runs (20 atoms, 4 bands): 3 s (108 irreducible k-points) and 3 s (260 irreducible k-points) on 4 vCPUs (Intel Xeon).", "Together these used 98 vCPU-minutes."]}}